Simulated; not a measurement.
{"formula": "LiCaAlF6", "space_group": "P-31c", "property": "relaxed structure and ground state", "method": {"name": "PBE+D3", "program": "dft", "in_general": "The crystal is relaxed with density functional theory in a plane-wave PAW code, using PBE+D3, with spin. That is PBE, a GGA functional, with the D3(BJ) correction for dispersion forces. DFT starts from a learned potential's guess (PET-MAD or PET-OMat) where that lies near the starting structure, and from the starting structure too where the guess goes far. A few collinear magnetic orders are tried wherever a moment survives, and the relaxation keeps the starting symmetry unless such an order lowers it. All this is at 0 K, for perfectly ordered crystals, without zero-point energy, spin–orbit coupling or a Hubbard U."}, "values": {"volume_Å3_per_atom": 11.79, "density_g_per_cm3": 2.94, "formation_energy_eV_per_atom": -3.609, "band_gap_eV": 7.83, "least_direct_gap_eV": 7.86, "magnetic_order": "none"}, "structure": {"cell": {"a": 5.034, "c": 9.667}, "sites": [["Li", "2c", "1/3", "2/3", 0.25], ["Ca", "2b", 0, 0, 0], ["Al", "2d", "2/3", "1/3", 0.25], ["F", "12i", 0.0285, 0.3754, 0.6425]], "relaxed_in": "PBE+D3", "starting_structure": "a measured one from the Crystallography Open Database", "before_relaxation": {"space_group": "P-31c", "cell": {"a": 5.007, "c": 9.642}, "sites": [["Li", "2c", "1/3", "2/3", 0.25], ["Ca", "2b", 0, 0, 0], ["Al", "2d", "2/3", "1/3", 0.25], ["F", "12i", 0.0311, 0.3769, 0.6434]]}}, "measured": ["Measured at an unlisted temperature: a = 5.007 Å and c = 9.642 Å (Crystallography Reports 38, 446, 1993; COD 9012618). The relaxed volume is 1.3% larger. In the measured cell, the relaxed fractional coordinates put every atom within 0.02 Å of its measured place."], "notes_on_the_results": {"notes": ["Relaxed LiCaAlF₆: space group P-31c, 18 atoms in the primitive cell, 11.79 Å³ per atom, 2.94 g/cm³", "Neighbours: Li has 6 F at 2.01 Å [LiF₆ octahedron, angles 77 to 96°]. Ca has 6 F at 2.28 Å [CaF₆ octahedron]. Al has 6 F at 1.83 Å [AlF₆ octahedron]. F has 1 Al at 1.83 Å, 1 Li at 2.01 Å and 1 Ca at 2.28 Å. The shortest Li–Al distance is 2.91 Å, Li–Ca 3.78 Å and Ca–Al 3.78 Å.", "Formation energy: −3.609 eV per atom, from bcc Li (space group Im-3m), fcc Ca (space group Fm-3m), fcc Al (space group Fm-3m) and F₂ molecules.", "Magnetism: no moments survive from a start with parallel spins.", "Band gap (PBE+D3): 7.83 eV, indirect, from a point near k = (0.33, 0.04, 0) to Γ. The least direct gap is 7.86 eV, at Γ. Here k is in the reciprocal axes of the conventional cell."]}, "run_times": {"this_calculation": ["PBE+D3 single point, 2 runs (18 atoms): 6 s (48 k-points, spin-polarised) and 20 s (256 k-points) on 4 vCPUs.", "PBE+D3 relaxation (18 atoms, 48 k-points, 5 steps): 13 s on 4 vCPUs (Intel Xeon).", "PBE+D3 single point with band energies, 2 runs (18 atoms, 48 k-points): 8 s (bands at 15 k-points) and 15 s (bands at 51 k-points) on 4 vCPUs (Intel Xeon).", "s-dftd3, D3 dispersion energies at several volumes (18 atoms): 1 s on 4 vCPUs (AMD EPYC).", "Together these used 4.2 vCPU-minutes."]}}